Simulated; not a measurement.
{"formula": "HfTiMnCo", "space_group": "P4mm", "property": "Bader charges", "method": {"name": "r²SCAN, with Bader's analysis of the density", "program": "our DFT code", "known_error": "In our tests on over 100 crystals, our DFT code's and VASP's mean charges of an element differed by 0.01 e in the median, and by about 0.3 e at most, in perchlorates, where our DFT code's match a calculation with all the electrons."}, "notes": ["A Bader charge is not an oxidation state: in a salt it's usually smaller, and in an alloy it also counts how the atoms share the space.", "Our own script averages the atoms' charges, and gives any maximum of the density on a bond between two like atoms of a non-metal or metalloid to those atoms.", "Electrons between the atoms, as in an electride, count as an atom's unless the density has a maximum there.", "The values leave out spin–orbit coupling.", "The remaining notes are on the crystal's structure and ground state.", "r²SCAN puts the magnetic metals Cr, Fe and Co too low in energy beside many of their compounds, so one that has been made can seem unstable, most of all where that element is among its competing phases.", "r²SCAN can give a metal moments that are too large, or that the real one lacks, and can choose the wrong order."], "values": {"mean_charges_e": {"Hf": 1.21, "Ti": 1.24, "Mn": -1.17, "Co": -1.29}, "mean_basin_volumes_Å3": {"Hf": 13.7, "Ti": 10.1, "Mn": 16.4, "Co": 17.1}}, "structure": {"cell": {"a": 3.07, "c": 6.083}, "sites": [["Hf", "1a", 0, 0, 0], ["Ti", "1a", 0, 0, 0.488], ["Mn", "1b", 0.5, 0.5, 0.2607], ["Co", "1b", 0.5, 0.5, 0.7347]], "relaxed_in": "r²SCAN", "starting_structure": "a calculated one from the Alexandria database"}, "ground_state": {"method": "r²SCAN", "program": "our DFT code", "energy_above_hull_meV_per_atom": 61, "magnetic_order": "antiferromagnetic"}, "run_times": {"this_property": ["Our DFT code, r²SCAN single point with Bader charges (8 atoms, 1,800 k-points, spin-polarised): 56 s on 16 vCPUs (AMD EPYC)."]}}